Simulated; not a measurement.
{"formula": "Sr2MgSi2O7", "space_group": "P-42_1m", "property": "the band gap in LAK, TASK, mTASK or HLE17, semilocal stand-ins for a hybrid", "method": {"name": "a meta-GGA made for gaps, starting from the crystal as relaxed in r²SCAN", "program": "VASP 6.6.1", "settings": {"functional": "LAK"}, "run_in": "LAK", "in_general": "Each meta-GGA is self-consistent on the ground state's structure and magnetic order, without spin–orbit coupling. Against measured gaps, our mean signed errors for s–p semiconductors and for insulators over 4.5 eV were: TASK +0.1 and −0.5 eV, mTASK +0.4 and +0.5, LAK −0.2 and −2.4, HLE17 −0.3 and −1.7, and r²SCAN −0.6 and −2.5. All were low for oxides with empty d shells, and TASK averaged −0.7 in oxides and fluorides. VASP gives the levels, and our own scripts find the band edges. Any check in GPAW calls Libxc through a wrapper of our own for LAK and HLE17, and makes some of its PAW files afresh."}, "values": {"band_gap_in_LAK_in_eV": 5.28, "excess_of_the_least_direct_gap_over_the_band_gap_in_LAK_in_eV": 0.29}, "structure": {"cell": {"a": 8.013, "c": 5.163}, "sites": [["Sr", "4e", 0.1653, 0.6653, 0.492], ["Mg", "2a", 0, 0, 0], ["Si", "4e", 0.3613, 0.8613, 0.0561], ["O", "2c", 0, 0.5, 0.8369], ["O", "4e", 0.3601, 0.8601, 0.7454], ["O", "8f", 0.0794, 0.1899, 0.8019]], "relaxed_in": "r²SCAN", "starting_structure": "a measured one from the Crystallography Open Database"}, "notes_on_the_results": {"notes": ["Band gap in LAK, by VASP, on the structure that r²SCAN gave: 5.28 eV, indirect, from Z to Γ. The least direct gap is 5.57 eV, at Γ.", "Band gap in r²SCAN itself, by our DFT code in the ground state: 5.26 eV, indirect, from Z to Γ."]}, "run_times": {"this_calculation": ["VASP, LAK ground state and band-edge search (24 atoms, 24 k-points): 7.8 min on 16 vCPUs (AMD EPYC)."]}}